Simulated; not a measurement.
{"material": "amorphous La₃₂Zr₂₉Mg₂₁Hf₁₈ oxide", "nominal_atomic_percent": {"Hf": 6.84, "La": 12.17, "Mg": 7.98, "O": 61.98, "Zr": 11.03}, "how_its_cells_were_made": "The learned potential PET-MAD-S 1.6 cooled 6 melts of about 100 atoms (starting temperature 3900 to 4500 K) at 86 to 99 K/ps, with its pressure corrected to DFT's, to 45% of their starting temperature, and then to 300 K in a few ps. VASP, in r²SCAN+rVV10 without spin, then relaxed each glass's atoms and volume at 0 K. Springs kept the hot anions from pairing. So fast a quench leaves more disorder than a real glass has, and the composition may really crystallise or unmix.", "cell": "Number 2 of 6. One cell's values scatter about the glass's.", "atoms_in_the_cell": {"Hf": 7, "La": 12, "Mg": 8, "O": 62, "Zr": 11}, "structure": {"method": "A learned potential's quench, last relaxed in r²SCAN+rVV10 by our DFT code.", "cubic_cell_side_angstrom": 11.049, "positions_angstrom": {"Hf": [[5.03, 0.55, 5.75], [1.19, 8.11, 6.42], [9.22, 7.5, 7.29], [8.99, 5.93, 10.82], [0.71, 6.48, 1.34], [10.96, 9.02, 3.62], [6.76, 2.68, 10.36]], "La": [[10.99, 2.51, 9.72], [2.9, 5.68, 4.19], [3.44, 9.2, 3.4], [3.3, 8.04, 10.7], [0.07, 3.7, 5.93], [3.4, 3.9, 0.68], [1.6, 0.44, 0.9], [10.38, 0.2, 6.95], [5.87, 5.74, 9.62], [3.66, 3.37, 7.65], [8.91, 5.98, 4.09], [6.73, 9.63, 8.52]], "Mg": [[6.84, 1.77, 2.51], [8.89, 4.68, 8.1], [6.04, 7.8, 4.38], [4.13, 1.38, 2.87], [10.51, 0.77, 3.47], [1.18, 3.25, 2.99], [1.9, 0.61, 5.12], [5.87, 5.93, 2.05]], "O": [[1.94, 6.22, 6.58], [8.26, 6.53, 8.88], [10.55, 7.2, 2.83], [10.11, 4.92, 1.09], [1.4, 10.12, 6.37], [1.6, 8.02, 4.45], [5.54, 2.03, 0.94], [7.51, 4.51, 10.88], [1.27, 10.55, 3.42], [9.51, 5.65, 6.5], [4.25, 7.64, 5.19], [3.63, 0.28, 4.39], [10.31, 4.06, 3.68], [9.62, 2.45, 7.51], [4.87, 10.38, 7.34], [10.37, 7.41, 11.05], [8.69, 1.28, 2.83], [7.62, 8.32, 6.27], [8.47, 9.43, 11.03], [1.04, 0.68, 8.43], [5.66, 9.12, 10.85], [2.03, 3.71, 4.81], [4.66, 4.59, 3.02], [9.31, 9.38, 8.28], [8.58, 2.15, 0.28], [3.63, 10.85, 9.91], [9.78, 10.39, 4.65], [7.35, 3.51, 8.5], [5.64, 1.97, 4.01], [0.19, 1.54, 5.16], [10.98, 2.0, 1.9], [7.63, 0.31, 6.46], [4.66, 6.04, 0.42], [5.37, 7.95, 2.46], [7.79, 3.71, 5.51], [2.12, 7.89, 1.67], [7.48, 3.78, 2.78], [1.73, 5.0, 2.2], [6.57, 0.74, 9.7], [10.29, 10.13, 1.98], [10.36, 0.19, 10.51], [5.59, 2.39, 6.53], [0.09, 7.49, 8.17], [3.18, 1.17, 6.76], [6.65, 5.97, 4.09], [1.94, 2.46, 10.61], [10.33, 8.1, 5.62], [10.35, 4.92, 9.39], [3.85, 10.8, 1.63], [3.46, 5.68, 8.64], [5.51, 7.6, 8.24], [5.9, 10.02, 4.63], [1.33, 3.86, 8.03], [2.64, 2.25, 2.18], [4.96, 3.5, 9.74], [1.73, 6.06, 10.61], [6.88, 10.83, 1.57], [4.65, 5.0, 6.04], [1.33, 9.36, 10.32], [7.55, 6.81, 0.98], [7.9, 8.51, 3.41], [2.78, 8.46, 7.86]], "Zr": [[7.86, 9.84, 4.95], [2.74, 10.66, 8.07], [6.99, 8.69, 1.44], [4.06, 6.95, 7.07], [5.93, 4.02, 4.56], [1.22, 5.74, 8.7], [10.43, 9.2, 10.07], [8.94, 0.17, 0.96], [9.29, 3.26, 2.08], [5.18, 0.06, 0.14], [7.59, 2.36, 6.88]]}}, "density": {"method": "The volume that VASP's r²SCAN+rVV10 gave after the learned potential's quench.", "known_error": "It was 4% from the measured density (root mean square) in 45 oxide glasses and dense films.", "g_per_cm3": 6.29}, "thermal_conductivity": {"method": "Calculated by the harmonic theory of Allen and Feldman, in r²SCAN+rVV10 without spin, by our plane-wave PAW DFT code. That relaxed the cell's atoms again at its volume, to 0.003 eV/Å, and found its force constants by perturbation theory, at 500 eV and Γ. They were interpolated to 4×4×4 wavevectors, with the long-ranged forces of the Born charges. A mode's diffusivity sums its couplings to the others by the heat flux, and we gave that sum's delta function a Gaussian's standard deviation of 1 meV, which is four spacings of the lower half of the modes. The modes have Bose–Einstein statistics, and the structure is frozen at every temperature. Anharmonicity, the long free paths of sound waves, any electrons' heat and a film's interfaces are left out.", "known_error": "It usually reads low, and it failed its check on films. For about 55 bulk oxide glasses at room temperature, it gave a median 0.8 of the measured value, and 0.65 to 1.1 for eight in ten. About a quarter of those were measured as diffusivities, which we multiplied by our own heat capacities. For 19 oxide and nitride films the median was 0.8 too, but that range was 0.5 to 1.6, and it predicted the changes between one laboratory's films no better than assuming none. In–Zn and In–Ga–Zn oxides read 0.45 to 0.75, and no oxide of Hf or Zr could be checked. Other temperatures are nearly unchecked, and the cold values can be much lower still, as Si₃N₄'s was at 100 K.", "at_300_k_w_per_m_k": 0.852, "along_x_y_and_z_at_300_k_w_per_m_k": [0.874, 0.857, 0.826], "by_temperature_w_per_m_k": {"100 K": 0.429, "150 K": 0.596, "200 K": 0.715, "250 K": 0.797, "300 K": 0.852, "400 K": 0.919, "500 K": 0.955, "600 K": 0.977}}, "dielectric_response": {"method": "Perturbation theory in r²SCAN+rVV10 by our DFT code, on a shifted 2×2×2 mesh, with the ions' part from the harmonic modes at Γ. One soft mode can dominate that part in a cell.", "known_error": "These weren't themselves checked against measurements. In 356 oxide cells both constants were a median 2% above those of a method in VASP, whose static constant erred by about 25% against measured oxides. That one was 1.6 to 1.8 times too high for five of nine films with much La or Zr, and only 0.4 to 0.6 of the four highest measured constants, those of Nb₂O₅, SrTa₂O₆, LaLuO₃ and a bismuth borate.", "electronic_dielectric_constant": 4.24, "static_dielectric_constant": 23.5, "mean_born_charges_e": {"Hf": 4.97, "La": 4.19, "Mg": 2.09, "O": -2.52, "Zr": 4.94}}, "run_times": ["r²SCAN+rVV10 relaxation, perturbation theory with a field and Allen–Feldman sums in our DFT code (100 atoms): 691 s on 16 vCPUs (AMD EPYC)."]}